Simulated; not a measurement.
{"film": "Ru", "face": "Ru(0001)", "precursor": "Ru(acac)2(CO)2", "co_reactants": ["Zn(C2H5)2"], "abbreviations": {"Hacac": "acetylacetone (enol), C5H8O2", "acac": "acetylacetonate, C5H7O2"}, "about": "A calculated cycle of thermal atomic layer deposition (ALD), in growth on one face of the film itself, so it says nothing of nucleation on another material. Its values are calculated, and use a measurement only where they say so. The precursor and the process may never have been tried, and volatility wasn't calculated. * marks an adsorbed species, (g) a gas and (s) a solid. Formulas show which atoms are joined, and no multiple bonds.", "caveat": "In rev-vdW-DF2's tests of this slab with Cl, CO and an adatom, a finer k-mesh than the energies' moved an energy of adsorption by up to 0.01 eV (0.5%), a wider cell (where the site was the same) by 0.01 eV (0.6%), and more held layers by 0.07 eV (3.3%), where the percentages are of those energies' mean size.", "series": ["Thermal ALD on Ru(0001) with Zn(C2H5)2, in which the metal's precursor changes", "Thermal ALD on Ru(0001) from Ru(acac)2(CO)2, in which the co-reactant changes", "Thermal ALD from Ru(acac)2(CO)2 and Zn(C2H5)2, in which the film or its face changes"], "conditions": "Ru(acac)2(CO)2 at 10 Pa for 2 s, then Zn(C2H5)2 at 100 Pa for 10 s, each followed by 5 s in vacuum.", "method": {"slab": "The slab was cut from the crystal at rev-vdW-DF2's lattice (a = 2.711, c = 4.276 Å), and is 6.4 Å thick, with its lowest 50% of atoms held.", "dft": "Plane-wave PAW DFT in our DFT code. Each adsorbed fragment and each step was calculated alone on a slab about 11 to 14 Å wide. Learned potentials proposed poses and paths, and rev-vdW-DF2 gave the structures and the adsorbates' harmonic vibrations. r²SCAN+rVV10, optB88-vdW and RPBE are single points on those. optB88-vdW is close kin to rev-vdW-DF2, so their agreement shows little. RPBE has no dispersion, and can leave a molecule unbound on those structures, which acts as a false barrier to its landing, so its kinetics means little for bulky precursors.", "network": "The steps were listed by rule: the loss of each ligand, the scissions of small fragments, chosen transfers of H and of ligands, and the ways to volatile products. A step outside that list may be faster. A metal complex or silane that any of our cycles doses is taken only in the pose in which it lands, even where a step makes it on the face. Some have a form that is lower by 0.2 to about 2 eV, so such a step can be far too slow. A larger ligand breaks down only by the one or two routes that a rough search with the learned potential PET-MAD found easiest, and takes H in one order. That choice matters: for one Ru precursor, adding other cycles' carbon fragments cut the growth 7 to 600 times, and the precursor's own deposition thousands of times. The co-reactant by itself runs on all this cycle's steps, which depend on the precursor's ligands, so its own deposit, and whether growth counts as self-limited, can differ greatly between cycles on one face.", "rates": "Harmonic transition-state theory, on the adsorbates' own modes less a saddle's lowest, with those under 50 cm⁻¹ raised to that, and ideal gases with their full entropy. There's no tunnelling, and equivalent paths count once. Diffusion and a molecule's landing in its adsorbed state are assumed to have no barrier. An atom joins or leaves a solid, with no barrier, as a bare adatom. On a flat face a lone one usually lies well above the solid, so the last ligand may leave more easily at a real step or island. A metal atom can also do so with one of the face's O, as at a kink, and in a further run with one halogen. Either can give etching, which may or may not be real. Where DFT's layers of a compound film's own elements, or of Al or Zn, gather into islands, atoms also pass straight between those and the solids, which can speed etching as well as growth, though a step's values are a lone adatom's. Other atoms first have to leave theirs.", "simulation": "Our own mean-field rate equations, with 15 sites a nm² and nothing fitted to measurements, ran from the clean face for up to 100 cycles. Residues can go on building up for thousands, so even a growth that isn't marked as still changing may later fall, or stop. By-products never return, one with a metal, Si or B but no C or H leaves no faster than its vapour pressure in that functional allows (where it isn't also a reactant, and the calculated solids and 100 Pa of O2 can make it up; RPBE's is often many powers of ten above the others', and can give false etching), and the face keeps its structure. In a cycle, residues stay on top and block the face, and a solid that their chemical potentials favour is only noted. The precursor was also run by itself, on the steps that all its cycles on this face share, and once more with its metal's carbides, nitrides, oxides and phosphides free to grow and one atomic layer of the film within reach. Any carbon of its own can also become graphite, with no barrier, in a third such run, and in no other. In those three its own O, and its N except on a nitride, are crowded as its other fragments are. No other solid has a surface of its own, so the model can miss the growth of an oxide that ends a real window. The cycles ended sooner only where they repeated exactly, or were very slow to integrate. Any others are marked as still changing if their deposit varied by over 5% plus 0.005 atoms a nm² in the last 30, unless they swing. A swing's mean can depend on the time steps. Bare foreign adatoms that are under 1e-20 a site name no solid, unless the face also holds islands of them, or bare carbon chains.", "crowding": "A fragment's binding weakens as in DFT's layers of it, or of one with the same two or more atoms other than H, and steeply beyond the densest, which a small cell can make too sharp for a large ligand. Any other, and NH3, is raised by the layer's spreading pressure times its van der Waals footprint, and if it's volatile by at most its binding. Any attraction in DFT's layers is left out, unless single atoms gather into islands. A gas with a calculated vapour pressure counts as volatile above 1e-4 Pa, a sharp switch that can itself start or stop the growth. Only this cycle's own layers lend their curves, so another cycle on this face may crowd the same fragment differently. A molecule that may lie on top of the layer takes almost no room, so one that evaporates slowly can pile up past a layer. A metal complex's saddle is raised as its reactants are, and any other by the mean of its two sides. There are no hydrogen bonds between unlike species, so NH3 and H2O are hindered too much. In 5678 of our rev-vdW-DF2 calculations of a fragment or a saddle in a layer of another, made after this rule was chosen, the mean rise was 0.52 eV, and 0.80 eV by this rule, whose mean error was 0.50 eV (77% of the rises' mean size). 40% of those layers were of O, CO, Cl or F, and 75% on pure metals. A full layer can jam, since a step's products need their whole size in it, which can give a false lack of growth. Growth can be very sensitive to those sizes: making one residue 7% smaller cut one cycle's a hundredfold, and giving fragments that differ only in H their own sizes, in place of one, moved some onsets by over 200 K, in several functionals alike. The model also assumes that H crowds only H, that bare metal atoms crowd only each other, that a co-reactant's own O, N, halogen, Si, B, Al or Zn species crowd only each other (but for O beside a halide or oxide precursor), and that all the rest crowd each other. In DFT's layers those groups do crowd each other. The assumption stands in for a real layer's defects and for reactions on top of it, so the groups' amounts can add up to more than a real face holds. One further run has a single group. Where a layer was calculated in two cells, and its lone fragment binds more strongly in the wider one than in the narrower, that gain is left out, as is any smaller repulsion."}, "checks_against_measurements": ["This model missed our pass mark against published processes (70% of each outcome right, and temperatures within 50 K, better than guessing their median and 75% in order). So did an earlier version, whose cases guided its changes. It ran at its own doses, on flat faces, and is fitted to no case, but wasn't built blind to any. Growth counted, self-limited or not, at any temperature that the paper tried, unless one foreign solid stayed favoured. The figures are rev-vdW-DF2's. Its new cases are too few for a pass. Of 6 processes that grew the metal, it grew it in 3, but all of those are just old cases with one more dose. In 6 that grew an oxide or a nitride, it grew no metal, but nothing else either. For 7 precursors, its temperatures of decomposition were a mean 219 K from the published ones (42% of the absolute temperature; +162 K with its sign), or 120 K (23%; +40 K) if their carbon can become graphite, against 85 K for guessing their median. Many of the published ones are only upper bounds, and one is disputed. On the old cases, which are no test of the changes, it grew the metal in 19 of the 24 that did (RPBE in 4, and rev-vdW-DF2 in 2 if every adsorbate crowds every other), and wrongly in 3 of the 11 that didn't. It was off by 78 K (16%; +58 K) in 18 lowest reported temperatures of growth, against 47 K for guessing, and by 267 K (50%; +255 K) in 8 of decomposition, or 126 K (24%; +37 K) with graphite, against 86 K. Temperatures outside 50 to 650 °C count as those ends, and without graphite 9 of the 15 precursors didn't decompose below 650 °C. Most of the processes that grew the metal burn the ligands of Ru, Rh or Ir, and none confirms the model's growth from a chloride, or of a silicide or an aluminide.", "Against the tabulated enthalpies of 26 whole reactions of 12 precursors (halides, carbonyls and RuO₄), for each molecule of precursor, the mean absolute error was 1.57 eV (47% of the mean size) in rev-vdW-DF2, 1.59 (47%) in r²SCAN+rVV10, 1.94 (57%) in optB88-vdW and 1.76 (52%) in RPBE. Every one was too far uphill in every method, so the methods' spread doesn't show this error. VASP repeated three of them in all but RPBE, and was a further 0.05 to 0.36 eV uphill (2% to 13% of the error). In rev-vdW-DF2, 93 differences between them of over 0.3 eV (5.1 on average) were 15% off, and 95% had the right sign. So rev-vdW-DF2 missed our pass mark (0.5 eV and 15%). For 3 that burn two precursors' ligands, the mean absolute error was 5.53 eV (8.9% of the mean size) in rev-vdW-DF2, 4.46 (7.1%) in r²SCAN+rVV10, 5.67 (9.1%) in optB88-vdW and 4.88 (7.8%) in RPBE. So rev-vdW-DF2 missed our pass mark (the same).", "Against 15 barriers of small molecules on Ru, Rh, Ir and NiAl, derived from measurements (three are those of functionals that match molecular beams, one of them RPBE), the mean absolute error was 0.41 eV (46% of the mean size) in rev-vdW-DF2, 0.50 (55%) in r²SCAN+rVV10, 0.35 (39%) in optB88-vdW and 0.16 (18%) in RPBE. On average rev-vdW-DF2 put the 7 from the gas 0.56 eV (77%) too low, the 5 splittings on the surface 0.29 eV (31%) too low and the 3 recombinations 0.28 eV (22%) too high. In rev-vdW-DF2, 29 differences between them of over 0.2 eV (0.87 on average) were 58% off, and 86% had the right sign. So rev-vdW-DF2 missed our pass mark (0.2 eV and 25%, with differences under 50% off and 85% right in sign). RPBE met it. Trends between faces are barely tested. No measured case had a halogen, a precursor or a large ligand, or was on Mo or a silicide.", "Against 9 binding energies of H, O and small molecules on Ru, Rh and Ir, derived from measurements, the mean absolute error was 0.33 eV (29% of the mean size) in rev-vdW-DF2, 0.49 (43%) in r²SCAN+rVV10, 0.33 (29%) in optB88-vdW and 0.29 (25%) in RPBE. In rev-vdW-DF2, all of them were too strong. RPBE's error is mostly that of NH₃ and two alkanes, which it binds too weakly or not at all. In rev-vdW-DF2, 7 differences between them of over 0.2 eV (0.61 on average) were 25% off, and 100% had the right sign. So rev-vdW-DF2 missed our pass mark (0.2 eV and 25%, with differences under 50% off and 85% right in sign). Trends between faces are barely tested. No measured case had a halogen, a precursor or a large ligand, or was on Mo or a compound."], "this_network": {"fragments": 64, "steps": {"with a saddle": 91, "with no saddle on their lowest proposed path": 3, "with an estimated top": 1, "dropped, since a fragment of theirs falls apart by itself": 1}, "layers": 13}, "how_steps_are_given": "Each functional's list is the reaction energy and the barrier (electronic, in eV), and log10 of the rate constant per second at 200, 300 and 400 °C. All are for the bare face, and count from reactants that lie apart, so crowding changes them. A rate is the constant times each reactant's coverage, and a landing's is for one site at its dose's pressure. The bonds and the prefactor are rev-vdW-DF2's, and the prefactor goes with the electronic barrier at 300 °C. The lists of fastest steps rank only scissions, chosen transfers and desorption, and not additions or most other reverse steps, which may be faster.", "cycle": {"simulation": "rev-vdW-DF2's at 400 °C", "outcome": "no growth of Ru, with solid C favoured", "route": "A closed route for one unit of film, which doesn't run at any useful rate. It's pieced together from the commonest steps in any of that simulation's cycles, with a preference for taking up a co-reactant and for ordinary by-products.", "net": {"reaction": "Ru(acac)2(CO)2(g) + 6 Zn(C2H5)2(g) → Ru(s) + 6 Zn(g) + 15 C2H4(g) + 6 CO(g) + 7 H2(g)", "electronic energy, and free energy at 200, 300 and 400 °C with each gas at 1 bar, in eV": {"rev-vdW-DF2": [21.56, 1.69, -1.92, -5.5], "r²SCAN+rVV10": [26.19, 6.33, 2.72, -0.86], "optB88-vdW": [20.82, 0.95, -2.65, -6.24], "RPBE": [17.98, -1.89, -5.49, -9.08]}, "agreement": "The functionals disagree on the sign at 300 °C, where they differ by up to 8.21 eV, or 257% of its mean size.", "by_other_methods": {"about": "Enthalpy at 298 K, partly from measurement. The gases and the solid's free atoms are in each method, in Gaussians, with rev-vdW-DF2's vibrations. The atoms condense by their elements' measured enthalpies of sublimation (CRC Handbook, 2000), and a compound forms from its elements in rev-vdW-DF2. It has no spin–orbit coupling, whose lowering of a heavy atom would put deposition further downhill. No rate or simulation uses it. Against the tabulated enthalpies of 12 reductions of gaseous halides and oxides by H₂, the mean absolute error was 0.46 eV (20% of the mean size) in ωB97M-V, 0.55 (23%) in ωB97M(2) and 0.35 (15%) in CCSD(T). So ωB97M-V missed our pass mark (0.5 eV and 15%). On the 26 reactions by which the slabs' methods were checked, the mean absolute error was 0.72 eV (21% of the mean size) in ωB97M-V, 0.85 (25%) in ωB97M(2) and 0.32 (9.4%) in CCSD(T). On the 3 that burn ligands, the mean absolute error was 1.68 eV (2.7% of the mean size) in ωB97M-V, 1.68 (2.7%) in ωB97M(2) and 0.32 (2.1%) in CCSD(T) (on the 1 that gave a value). No scored case had Rh or Ir.", "enthalpy_at_25_°C_eV": {"CCSD(T)": 18.81, "ωB97M-V": 18.16, "ωB97M(2)": 19.34}}}, "doses": [{"dose": "Ru(acac)2(CO)2", "sum": "Ru(acac)2(CO)2(g) → Ru(s) + 6 CO(g) + 7 H2(g) + 3 C2*", "steps": [{"step": "Ru(acac)2(CO)2(g) → Ru(acac)2(CO)2*", "rev-vdW-DF2": [-2.88, 0.0, 3.6, 3.6, 3.6], "r²SCAN+rVV10": [-3.7, 0.0, 3.6, 3.6, 3.6], "optB88-vdW": [-2.76, 0.0, 3.6, 3.6, 3.6], "RPBE": [0.52, 0.52, -9.6, -8.7, -8.1]}, {"step": "Ru(acac)2(CO)2* → Ru(CH3C(O)CHC(CH2)O)(acac)(CO)2* + H*", "rev-vdW-DF2": [-1.63, 0.04, 13.0, 13.1, 13.1], "r²SCAN+rVV10": [-1.8, 0.05, 13.0, 13.1, 13.1], "optB88-vdW": [-1.52, 0.07, 13.0, 13.0, 13.0], "RPBE": [-0.78, 0.06, 13.0, 13.0, 13.1], "bonds_at_the_saddle": "C–H 1.41 Å", "log10_prefactor": 13.4}, {"step": "Ru(CH3C(O)CHC(CH2)O)(acac)(CO)2* → Ru(acac)(CO)2* + CH3C(O)CHC(CH2)O*", "note": "Its lowest proposed path had no saddle. Any further barrier is the height of a pose on that path over the lowest one.", "rev-vdW-DF2": [-0.63, 0.51, 7.4, 8.4, 9.0], "r²SCAN+rVV10": [-0.58, 0.58, 6.7, 7.7, 8.5], "optB88-vdW": [-0.45, 0.52, 7.3, 8.3, 8.9], "RPBE": [-0.52, 0.57, 6.7, 7.8, 8.5], "log10_prefactor": 12.8}, {"step": "Ru(acac)(CO)2* → Ru(acac)(CO)* + CO*", "rev-vdW-DF2": [0.14, 0.37, 10.6, 11.3, 11.9], "r²SCAN+rVV10": [0.18, 0.37, 10.5, 11.3, 11.8], "optB88-vdW": [-0.04, 0.27, 11.5, 12.1, 12.5], "RPBE": [-0.89, 0.07, 13.0, 13.1, 13.1], "bonds_at_the_saddle": "Ru–C 2.89 Å", "log10_prefactor": 14.5}, {"step": "Ru(acac)(CO)* → Ru(acac)* + CO*", "rev-vdW-DF2": [0.16, 0.18, 10.5, 10.7, 10.9], "r²SCAN+rVV10": [0.18, 0.18, 11.6, 11.6, 11.6], "optB88-vdW": [0.14, 0.27, 9.5, 9.9, 10.2], "RPBE": [0.0, 0.83, 3.6, 5.0, 6.0], "bonds_at_the_saddle": "Ru–C 2.34 Å", "log10_prefactor": 12.3}, {"step": "Ru(acac)* → Ru(CH3C(O)CHC(CH2)O)* + H*", "rev-vdW-DF2": [-0.72, 0.23, 10.7, 10.9, 11.0], "r²SCAN+rVV10": [-0.91, 0.08, 12.4, 12.2, 12.1], "optB88-vdW": [-0.56, 0.43, 8.6, 9.2, 9.5], "RPBE": [0.11, 1.06, 1.9, 3.6, 4.8], "bonds_at_the_saddle": "C–H 1.39 Å", "log10_prefactor": 12.9}, {"step": "Ru(CH3C(O)CHC(CH2)O)* → Ru* + CH3C(O)CHC(CH2)O*", "rev-vdW-DF2": [-0.05, 0.51, 7.1, 8.0, 8.7], "r²SCAN+rVV10": [-0.1, 0.51, 7.1, 8.0, 8.7], "optB88-vdW": [0.04, 0.51, 7.1, 8.0, 8.7], "RPBE": [0.18, 0.55, 6.7, 7.7, 8.4], "bonds_at_the_saddle": "Ru–O 2.33 Å", "log10_prefactor": 12.5}, {"step": "CH3C(O)CHC(CH2)O* → CH2C(O)CHC(CH2)O* + H*", "times": "2", "rev-vdW-DF2": [-0.6, 0.17, 11.9, 12.1, 12.2], "r²SCAN+rVV10": [-0.65, 0.18, 11.8, 12.0, 12.1], "optB88-vdW": [-0.53, 0.25, 11.0, 11.3, 11.5], "RPBE": [-0.47, 0.27, 10.9, 11.2, 11.4], "bonds_at_the_saddle": "C–H 1.44 Å", "log10_prefactor": 13.5}, {"step": "CH2C(O)CHC(CH2)O* → CH2C(O)CHC(CH)O* + H*", "times": "2", "rev-vdW-DF2": [0.43, 0.96, 4.6, 6.2, 7.2], "r²SCAN+rVV10": [0.42, 0.98, 4.4, 6.0, 7.1], "optB88-vdW": [0.56, 1.09, 3.3, 5.0, 6.3], "RPBE": [0.59, 1.13, 2.9, 4.7, 6.0], "bonds_at_the_saddle": "C–H 1.65 Å", "log10_prefactor": 14.6}, {"step": "CH2C(O)CHC(CH)O* → CH2C(O)CHC(C)O* + H*", "times": "2", "rev-vdW-DF2": [-0.2, 0.45, 9.4, 10.1, 10.6], "r²SCAN+rVV10": [-0.29, 0.41, 9.9, 10.5, 10.9], "optB88-vdW": [-0.16, 0.5, 8.9, 9.7, 10.2], "RPBE": [-0.2, 0.45, 9.4, 10.1, 10.5], "bonds_at_the_saddle": "C–H 1.62 Å", "log10_prefactor": 14.0}, {"step": "CH2C(O)CHC(C)O* → CH2C(CH)O* + CCO*", "times": "2", "rev-vdW-DF2": [0.13, 0.92, 5.1, 6.7, 7.9], "r²SCAN+rVV10": [0.21, 1.06, 3.6, 5.5, 6.9], "optB88-vdW": [0.12, 0.91, 5.2, 6.8, 8.0], "RPBE": [-0.25, 0.66, 7.9, 9.1, 9.9], "bonds_at_the_saddle": "C–C 1.93 Å", "log10_prefactor": 14.9}, {"step": "CH2C(CH)O* → CH2C(C)O* + H*", "times": "2", "rev-vdW-DF2": [-0.27, 0.37, 10.2, 10.7, 11.1], "r²SCAN+rVV10": [-0.33, 0.36, 10.3, 10.8, 11.2], "optB88-vdW": [-0.23, 0.41, 9.7, 10.3, 10.8], "RPBE": [-0.22, 0.41, 9.7, 10.3, 10.8], "bonds_at_the_saddle": "C–H 1.61 Å", "log10_prefactor": 14.0}, {"step": "CH2C(C)O* → CCO* + CH2*", "times": "2", "rev-vdW-DF2": [-0.27, 0.54, 8.8, 9.7, 10.3], "r²SCAN+rVV10": [-0.24, 0.63, 7.9, 9.0, 9.7], "optB88-vdW": [-0.24, 0.61, 8.1, 9.1, 9.8], "RPBE": [-0.49, 0.41, 10.3, 10.9, 11.3], "bonds_at_the_saddle": "C–C 1.91 Å", "log10_prefactor": 14.5}, {"step": "CCO* → CO* + C*", "times": "4", "rev-vdW-DF2": [-0.63, 0.38, 9.0, 9.6, 10.0], "r²SCAN+rVV10": [-0.81, 0.31, 9.7, 10.2, 10.6], "optB88-vdW": [-0.62, 0.43, 8.4, 9.2, 9.7], "RPBE": [-0.59, 0.44, 8.4, 9.1, 9.6], "bonds_at_the_saddle": "C–C 1.76 Å", "log10_prefactor": 13.0}, {"step": "CO* → CO(g)", "times": "6", "rev-vdW-DF2": [2.03, 2.03, -5.3, -1.7, 0.8], "r²SCAN+rVV10": [2.22, 2.22, -7.3, -3.4, -0.6], "optB88-vdW": [1.99, 1.99, -4.8, -1.3, 1.1], "RPBE": [1.65, 1.65, -1.2, 1.7, 3.7], "log10_prefactor": 16.2}, {"step": "CH2* → CH* + H*", "times": "2", "rev-vdW-DF2": [-0.59, 0.07, 12.9, 12.9, 13.0], "r²SCAN+rVV10": [-0.65, 0.06, 13.0, 13.0, 13.0], "optB88-vdW": [-0.57, 0.08, 12.7, 12.8, 12.8], "RPBE": [-0.55, 0.07, 12.8, 12.9, 12.9], "bonds_at_the_saddle": "C–H 1.50 Å", "log10_prefactor": 13.5}, {"step": "CH* + C* → CHC*", "times": "2", "rev-vdW-DF2": [0.3, 1.35, -1.4, 1.1, 2.9], "r²SCAN+rVV10": [0.41, 1.48, -2.8, 0.0, 1.9], "optB88-vdW": [0.32, 1.36, -1.5, 1.1, 2.8], "RPBE": [0.26, 1.31, -0.9, 1.5, 3.2], "bonds_at_the_saddle": "C–C 2.12 Å", "log10_prefactor": 13.0}, {"step": "CHC* → C2* + H*", "times": "2", "rev-vdW-DF2": [0.48, 1.31, 0.7, 2.9, 4.5], "r²SCAN+rVV10": [0.42, 1.31, 0.7, 2.9, 4.5], "optB88-vdW": [0.52, 1.35, 0.3, 2.6, 4.2], "RPBE": [0.55, 1.37, 0.0, 2.4, 4.0], "bonds_at_the_saddle": "C–H 1.60 Å", "log10_prefactor": 14.4}, {"step": "2 C* → C2*", "rev-vdW-DF2": [0.74, 1.89, -6.7, -3.2, -0.8], "r²SCAN+rVV10": [0.87, 2.03, -8.3, -4.5, -1.8], "optB88-vdW": [0.73, 1.89, -6.8, -3.3, -0.8], "RPBE": [0.68, 1.84, -6.2, -2.8, -0.4], "bonds_at_the_saddle": "C–C 2.03 Å", "log10_prefactor": 13.4}, {"step": "2 H* → H2*", "times": "7", "rev-vdW-DF2": [0.71, 0.75, 5.9, 7.5, 8.5], "r²SCAN+rVV10": [0.77, 0.79, 5.4, 7.0, 8.2], "optB88-vdW": [0.67, 0.72, 6.4, 7.9, 8.9], "RPBE": [0.66, 0.7, 6.5, 7.9, 9.0], "bonds_at_the_saddle": "H–H 1.18 Å", "log10_prefactor": 14.1}, {"step": "H2* → H2(g)", "times": "7", "rev-vdW-DF2": [0.52, 0.52, 9.1, 9.9, 10.5], "r²SCAN+rVV10": [0.69, 0.69, 7.3, 8.5, 9.3], "optB88-vdW": [0.44, 0.44, 9.9, 10.6, 11.1], "RPBE": [0.28, 0.28, 11.6, 12.0, 12.3], "log10_prefactor": 14.5}, {"step": "Ru* → Ru(s)", "reaction_energy_eV": {"rev-vdW-DF2": -1.34, "r²SCAN+rVV10": -1.37, "optB88-vdW": -1.26, "RPBE": -1.24}}]}, {"dose": "Zn(C2H5)2", "sum": "6 Zn(C2H5)2(g) + 3 C2* → 6 Zn(g) + 15 C2H4(g)", "steps": [{"step": "Zn(C2H5)2(g) → Zn(C2H5)* + C2H5*", "times": "6", "note": "No minimum was found for Zn(C2H5)2*, whose pieces stand for it.", "rev-vdW-DF2": [-2.38, 0.0, 4.9, 4.8, 4.8], "r²SCAN+rVV10": [-2.72, 0.0, 4.9, 4.8, 4.8], "optB88-vdW": [-2.3, 0.0, 4.9, 4.8, 4.8], "RPBE": [-1.11, 0.0, 4.9, 4.8, 4.8]}, {"step": "Zn(C2H5)* → Zn* + C2H5*", "times": "6", "rev-vdW-DF2": [-0.43, 0.35, 8.6, 9.2, 9.6], "r²SCAN+rVV10": [-0.46, 0.25, 9.7, 10.1, 10.3], "optB88-vdW": [-0.29, 0.39, 8.1, 8.8, 9.3], "RPBE": [0.16, 0.75, 4.4, 5.7, 6.6], "bonds_at_the_saddle": "Zn–C 2.08 Å", "log10_prefactor": 12.3}, {"step": "C2H5* → C2H4* + H*", "times": "12", "rev-vdW-DF2": [-0.46, 0.22, 11.5, 11.7, 11.9], "r²SCAN+rVV10": [-0.55, 0.18, 12.0, 12.1, 12.2], "optB88-vdW": [-0.34, 0.33, 10.4, 10.8, 11.1], "RPBE": [-0.21, 0.41, 9.6, 10.1, 10.5], "bonds_at_the_saddle": "C–H 1.49 Å", "log10_prefactor": 13.7}, {"step": "C2* + H* → CHC*", "times": "3", "rev-vdW-DF2": [-0.48, 0.82, 4.7, 6.3, 7.4], "r²SCAN+rVV10": [-0.42, 0.89, 4.1, 5.7, 6.9], "optB88-vdW": [-0.52, 0.83, 4.7, 6.3, 7.3], "RPBE": [-0.55, 0.82, 4.8, 6.3, 7.4], "bonds_at_the_saddle": "C–H 1.60 Å", "log10_prefactor": 13.5}, {"step": "CHC* + H* → CH2C*", "times": "3", "rev-vdW-DF2": [0.1, 0.9, 3.8, 5.4, 6.6], "r²SCAN+rVV10": [0.18, 0.94, 3.3, 5.1, 6.3], "optB88-vdW": [-0.03, 0.91, 3.7, 5.4, 6.6], "RPBE": [-0.05, 0.89, 3.9, 5.6, 6.8], "bonds_at_the_saddle": "C–H 1.48 Å", "log10_prefactor": 13.4}, {"step": "CH2C* + H* → CH2CH*", "times": "3", "rev-vdW-DF2": [0.52, 0.62, 6.5, 7.7, 8.5], "r²SCAN+rVV10": [0.57, 0.66, 6.1, 7.3, 8.2], "optB88-vdW": [0.5, 0.62, 6.5, 7.7, 8.5], "RPBE": [0.49, 0.6, 6.7, 7.8, 8.6], "bonds_at_the_saddle": "C–H 1.52 Å", "log10_prefactor": 13.1}, {"step": "CH2CH* + H* → C2H4*", "times": "3", "rev-vdW-DF2": [0.31, 0.59, 6.7, 7.9, 8.7], "r²SCAN+rVV10": [0.35, 0.62, 6.4, 7.6, 8.4], "optB88-vdW": [0.27, 0.59, 6.7, 7.9, 8.7], "RPBE": [0.28, 0.58, 6.8, 8.0, 8.7], "bonds_at_the_saddle": "C–H 1.57 Å", "log10_prefactor": 13.1}, {"step": "C2H4* → C2H4(g)", "times": "15", "rev-vdW-DF2": [1.45, 1.45, 1.4, 4.1, 6.0], "r²SCAN+rVV10": [1.72, 1.72, -1.5, 1.7, 3.9], "optB88-vdW": [1.28, 1.28, 3.3, 5.6, 7.3], "RPBE": [0.53, 0.53, 11.2, 12.2, 12.9], "log10_prefactor": 16.9}, {"step": "Zn* → Zn(g)", "times": "6", "rev-vdW-DF2": [1.64, 1.64, -3.3, -0.3, 1.8], "r²SCAN+rVV10": [2.07, 2.07, -7.8, -4.1, -1.4], "optB88-vdW": [1.59, 1.59, -2.7, 0.2, 2.2], "RPBE": [1.18, 1.18, 1.7, 3.8, 5.2], "log10_prefactor": 14.1}]}]}, "competing_reactions": {"fastest_steps_of_each_reactant_and_ligand": {"Ru(acac)2(CO)2*": [{"step": "Ru(acac)2(CO)2* → Ru(CH3C(O)CHC(CH2)O)(acac)(CO)2* + H*", "values": "as above"}, {"step": "Ru(acac)2(CO)2* → Ru(acac)2(CO)* + CO*", "rev-vdW-DF2": [-1.41, 0.1, 11.3, 11.6, 11.8], "r²SCAN+rVV10": [-1.51, 0.24, 9.8, 10.4, 10.8], "optB88-vdW": [-1.33, 0.02, 12.2, 12.3, 12.4], "RPBE": [-0.73, 0.04, 12.0, 12.2, 12.3], "bonds_at_the_saddle": "Ru–C 2.38 Å", "log10_prefactor": 12.5}, {"step": "Ru(acac)2(CO)2* → Ru(acac)(CO)2* + acac*", "note": "Its top is the highest of several saddles.", "rev-vdW-DF2": [-1.73, 0.7, 5.7, 7.0, 8.0], "r²SCAN+rVV10": [-1.67, 0.76, 5.0, 6.5, 7.6], "optB88-vdW": [-1.52, 0.62, 6.5, 7.7, 8.6], "RPBE": [-0.88, 0.78, 4.8, 6.3, 7.4], "bonds_at_the_saddle": "Ru–O 2.09 Å", "log10_prefactor": 13.2}, {"step": "Ru(acac)2(CO)2* → Ru(acac)2(CO)2(g)", "rev-vdW-DF2": [2.88, 2.88, -10.0, -4.5, -0.7], "r²SCAN+rVV10": [3.7, 3.7, -18.8, -11.7, -6.8], "optB88-vdW": [2.76, 2.76, -8.8, -3.5, 0.2], "RPBE": [-0.52, 0.0, 13.0, 13.1, 13.1], "log10_prefactor": 20.8}], "acac*": [{"step": "acac* → CH3C(O)CHC(CH2)O* + H*", "rev-vdW-DF2": [-0.54, 0.24, 12.0, 12.2, 12.4], "r²SCAN+rVV10": [-0.72, 0.12, 13.0, 13.1, 13.1], "optB88-vdW": [-0.45, 0.34, 11.0, 11.4, 11.7], "RPBE": [-0.41, 0.34, 11.0, 11.4, 11.7], "bonds_at_the_saddle": "C–H 1.43 Å", "log10_prefactor": 14.4}], "CO*": [{"step": "CO* → CO(g)", "values": "as above"}, {"step": "CO* → C* + O*", "rev-vdW-DF2": [-0.25, 2.03, -8.7, -5.1, -2.5], "r²SCAN+rVV10": [-0.44, 2.07, -9.1, -5.4, -2.8], "optB88-vdW": [-0.18, 2.13, -9.8, -5.9, -3.2], "RPBE": [0.21, 2.42, -12.9, -8.5, -5.4], "bonds_at_the_saddle": "C–O 1.77 Å", "log10_prefactor": 12.8}], "C2H5*": [{"step": "C2H5* → CH3CH* + H*", "rev-vdW-DF2": [-0.45, 0.23, 11.6, 11.9, 12.1], "r²SCAN+rVV10": [-0.49, 0.23, 11.7, 11.9, 12.1], "optB88-vdW": [-0.38, 0.29, 11.0, 11.4, 11.6], "RPBE": [-0.38, 0.28, 11.1, 11.5, 11.7], "bonds_at_the_saddle": "C–H 1.54 Å", "log10_prefactor": 13.9}, {"step": "C2H5* → C2H4* + H*", "values": "as above"}, {"step": "C2H5* → CH2* + CH3*", "rev-vdW-DF2": [-0.36, 0.95, 4.2, 5.9, 7.0], "r²SCAN+rVV10": [-0.47, 0.98, 3.9, 5.6, 6.8], "optB88-vdW": [-0.24, 0.99, 3.8, 5.5, 6.7], "RPBE": [-0.11, 1.09, 2.8, 4.6, 6.0], "bonds_at_the_saddle": "C–C 2.01 Å", "log10_prefactor": 14.2}]}, "the_precursor_alone": {"about": "One dose and purge of the precursor on the clean face at 400 °C, in rev-vdW-DF2's simulation.", "gases_given_off_less_taken_up_per_nm2": {"H2(g)": 13, "CO(g)": 11, "Ru(acac)2(CO)2(g)": -1.9}, "left_on_each_nm2": {"C2*": 5.2, "C*": 0.55, "CHC*": 0.12, "CH*": 0.067}, "one_of_its_routes": "Ru(acac)2(CO)2(g) → Ru(s) + 6 CO(g) + 7 H2(g) + 3 C2*", "steps": [{"step": "Ru(acac)2(CO)2(g) → Ru(acac)2(CO)2*", "values": "as above"}, {"step": "Ru(acac)2(CO)2* → Ru(CH3C(O)CHC(CH2)O)(acac)(CO)2* + H*", "values": "as above"}, {"step": "Ru(CH3C(O)CHC(CH2)O)(acac)(CO)2* → Ru(acac)(CO)2* + CH3C(O)CHC(CH2)O*", "values": "as above"}, {"step": "Ru(acac)(CO)2* → Ru(acac)(CO)* + CO*", "values": "as above"}, {"step": "Ru(acac)(CO)* → Ru(acac)* + CO*", "values": "as above"}, {"step": "Ru(acac)* → Ru(CH3C(O)CHC(CH2)O)* + H*", "values": "as above"}, {"step": "Ru(CH3C(O)CHC(CH2)O)* → Ru* + CH3C(O)CHC(CH2)O*", "values": "as above"}, {"step": "CH3C(O)CHC(CH2)O* → CH2C(O)CHC(CH2)O* + H*", "times": "2", "values": "as above"}, {"step": "CH2C(O)CHC(CH2)O* → CH2C(O)CHC(CH)O* + H*", "times": "2", "values": "as above"}, {"step": "CH2C(O)CHC(CH)O* → CH2C(O)CHC(C)O* + H*", "times": "2", "values": "as above"}, {"step": "CH2C(O)CHC(C)O* → CH2C(CH)O* + CCO*", "times": "2", "values": "as above"}, {"step": "CH2C(CH)O* → CH2C(C)O* + H*", "times": "2", "values": "as above"}, {"step": "CH2C(C)O* → CCO* + CH2*", "times": "2", "values": "as above"}, {"step": "CCO* → CO* + C*", "times": "4", "values": "as above"}, {"step": "CO* → CO(g)", "times": "6", "values": "as above"}, {"step": "CH2* → CH* + H*", "times": "2", "values": "as above"}, {"step": "Ru* → Ru(s)", "values": "as above"}, {"step": "CH* + C* → CHC*", "times": "3", "values": "as above"}, {"step": "CHC* → C2* + H*", "times": "3", "values": "as above"}, {"step": "C* + H* → CH*", "rev-vdW-DF2": [-0.05, 0.79, 4.9, 6.4, 7.5], "r²SCAN+rVV10": [0.04, 0.86, 4.2, 5.8, 7.0], "optB88-vdW": [-0.11, 0.79, 5.0, 6.4, 7.5], "RPBE": [-0.12, 0.78, 5.1, 6.6, 7.6], "bonds_at_the_saddle": "C–H 1.62 Å", "log10_prefactor": 13.4}, {"step": "2 H* → H2*, with no saddle by assumption", "times": "7", "note": "Many starts of H2* fell apart as they relaxed on the learned potential PET-MAD, so the simulation lets it split and rejoin with no saddle, beside any path that has one. DFT didn't test that.", "reaction_energy_eV": {"rev-vdW-DF2": 0.71, "r²SCAN+rVV10": 0.77, "optB88-vdW": 0.67, "RPBE": 0.66}}, {"step": "H2* → H2(g)", "times": "7", "values": "as above"}]}, "by_thermodynamics": {"about": "Each reactant's most favourable overall reaction by itself or with the film, whatever its rate, among the calculated solids and this network's gases, by rev-vdW-DF2's free energy at 300 °C.", "Ru(acac)2(CO)2": {"reaction": "Ru(acac)2(CO)2(g) → Ru(s) + 11/2 C(s) + 3 CO2(g) + 7/2 CH4(g)", "electronic energy, and free energy at 200, 300 and 400 °C with each gas at 1 bar, in eV": {"rev-vdW-DF2": [-3.04, -6.67, -7.35, -8.02], "r²SCAN+rVV10": [-2.85, -6.47, -7.16, -7.82], "optB88-vdW": [-2.87, -6.49, -7.18, -7.85], "RPBE": [-3.36, -6.99, -7.67, -8.34]}, "agreement": "The functionals agree on the sign at 300 °C, where they differ by up to 0.51 eV, or 7% of its mean size."}, "Zn(C2H5)2": {"reaction": "1/3 Ru(s) + Zn(C2H5)2(g) → 1/3 RuZn3(s) + 3/2 C(s) + 5/2 CH4(g)", "electronic energy, and free energy at 200, 300 and 400 °C with each gas at 1 bar, in eV": {"rev-vdW-DF2": [-2.44, -3.19, -3.33, -3.46], "r²SCAN+rVV10": [-2.72, -3.47, -3.61, -3.74], "optB88-vdW": [-2.44, -3.19, -3.33, -3.46], "RPBE": [-2.0, -2.76, -2.9, -3.03]}, "agreement": "The functionals agree on the sign at 300 °C, where they differ by up to 0.71 eV, or 22% of its mean size."}}, "decomposition_in_the_gas": {"method": "Single points in Gaussian bases in our DFT code, on PBE0-D3(BJ) structures, for the single steps that a search with the learned potential OrbMol-v2 found likeliest. Saddles have transition-state theory's rates, and bonds that break without one a ceiling, from rejoining at every collision. The rates are for 10 Pa of the vapour in 100 Pa of N2, and are forward ones alone, so less is lost where the products rejoin. Surfaces, chains and routes of several steps aren't counted, and can be far faster. Against 5 measured rates of silanes' and aluminium alkyls' eliminations at high pressure, the rates were off by a mean factor of 18.1 in ωB97M-V, 19.8 in PBE0-D3(BJ) and 86.0 in r²SCAN-D4. As free-energy barriers, in ωB97M-V, 8 differences between them of over 0.2 eV (0.68 on average) were 29% off, and 100% had the right sign. So ωB97M-V missed our pass mark (tenfold, with differences under 50% off and 85% right in sign). No transition metal's rate was checked, nor the slowing at low pressure. These rates aren't in the simulation.", "Ru(acac)2(CO)2": {"fastest_at_400_°C": "Ru(acac)2(CO)2 → Ru(acac)2(CO) + CO", "log10 of a ceiling on the calculated channels' forward rate per second at 200, 300 and 400 °C": {"ωB97M-V": [0.8, 3.8, 5.8], "PBE0-D3(BJ)": [-1.2, 2.2, 4.5], "r²SCAN-D4": [-3.8, 0.0, 2.6], "ωB97M(2)": [-1.1, 2.2, 4.6], "CCSD(T)": [-0.4, 2.8, 5.1]}}, "Zn(C2H5)2": {"fastest_at_400_°C": "Zn(C2H5)2 → Zn(C2H5) + C2H5", "doubts": ["The total lacks Zn(C2H5)2 → Zn(CH3CH) + C2H6, which has no rate but may be faster."], "log10 of a ceiling on the calculated channels' forward rate per second at 200, 300 and 400 °C": {"ωB97M-V": [-8.5, -4.7, -1.7], "PBE0-D3(BJ)": [-8.0, -4.0, -0.7], "r²SCAN-D4": [-6.4, -2.9, 0.0], "ωB97M(2)": [-8.7, -5.0, -2.1], "CCSD(T)": [-8.4, -4.7, -2.1]}}}}, "simulated_growth": {"about": "Simulated every 25 °C. Growth is the metal's atoms a nm² in the last cycle, and counts from 0.15. It's unlimited, as in chemical vapour deposition, if it's over 30 or if a dose of the precursor by itself still deposits over a quarter as much after 200 to 1,900 s of it, on the shared steps, which lack any traps or routes that this cycle's add. That deposit may then still be changing, by tenfold or more. What one reactant deposits otherwise is named at about that share, and etching is a net loss of the metal. Such rates assume an endless supply of gas. Self-limited growth needn't be saturated, since the cycle may clear the residues that stop a reactant by itself. A window is where growth is self-limited, the metal's share of the deposit is within 9 at.% of the film's, the precursor doesn't go on depositing with its residues, and no foreign solid is named. One is named only if it's favoured at the end of every dose (in unlimited growth, of the precursor's), among the elements and the incomplete set of compounds, nearly all binary, that were calculated. The face also has to hold over one atom a nm² of each of its foreign elements, even if only in whole ligands, so a solid may be favoured within a window too. Of several, the one that gains most for each of its atoms is named, though another may be more stable. All four functionals put every checked deposition from a halide, a carbonyl or RuO4 too far uphill, by about half of its enthalpy's mean size, so a lack of growth, or etching, may be false even where they agree.", "doubt": "The precursor's carbon has no sink in the model's main runs, so any that stays shuts the face, and limits the growth by assumption. A lack of deposition by the precursor alone, or a window's upper end, is therefore no sign that it's stable. In the other limit, if its carbon can also become graphite with no barrier, which may be too easy, the precursor alone first goes on depositing at 175 °C in rev-vdW-DF2. Only bare C atoms and chains become graphite, so any other fragments can jam the face, and delay that by over 100 K. In r²SCAN+rVV10 the equations couldn't be integrated at some temperatures up to 400 °C, which count as giving no growth. Zn leaves as fast as its vapour pressure in the model allows at 50 °C in rev-vdW-DF2; 200 to 275 and 325 to 650 °C in r²SCAN+rVV10; 50 °C in optB88-vdW. That rate is an upper bound, and the pressure can be several powers of ten off, so any etching, onset or end of growth there is unsure.", "rev-vdW-DF2": {"outcomes": {"50 °C": "the cycles deposit an excess of the co-reactant's metal, with solid C favoured; the co-reactant by itself, from the clean face, goes on depositing its own metal", "75 to 650 °C": "no growth of Ru, with solid C favoured"}, "°C": [100, 150, 200, 250, 300, 350, 400], "Ru in a cycle": [0, 0, 0, 0, 0, 0, 0], "Ru from the precursor alone, with no sink for its carbon": [0, 0, 0, 0, 0, 0, 0], "Ru from the precursor alone, if its residues can form solids, and its carbon graphite, with no barrier": [0, 0.061, 2.5, 49, 460, 2900, 14000], "still_changing_in_the_last_cycle": "50 °C", "C left in broken ligands by its first dose": [12, 14, 18, 14, 12, 12, 11], "at_400_°C_where_the_cycles_give_no_growth": {"left_on_each_nm2": {"C2*": 6.0, "Zn*": 0.56, "CHC*": 0.21, "CH*": 0.15}}}, "r²SCAN+rVV10": {"outcomes": {"50 to 275 °C": "the cycles deposit an excess of the co-reactant's metal, with solid C favoured; the co-reactant by itself, from the clean face, goes on depositing its own metal", "300 °C": "the equations couldn't be integrated", "325 to 625 °C": "the cycles deposit an excess of the co-reactant's metal, with solid C favoured; the co-reactant by itself, from the clean face, goes on depositing its own metal", "650 °C": "no growth of Ru, with solid C favoured"}, "°C": [100, 150, 200, 250, 350, 400], "Ru in a cycle": [0, 0, 0, 0, 0, 0], "Zn in a cycle": [91, 300, 4200, 7100, 38000, 120000], "Ru from the precursor alone, with no sink for its carbon": [0, 0, 0, 0, 0, 0], "Ru from the precursor alone, if its residues can form solids, and its carbon graphite, with no barrier": [0, 0.011, 0.47, 11, 1400, 8300], "atoms from Zn(C2H5)2 alone, in one dose after a long exposure of the clean face": [310, 320, 4200, 7100, 38000, 120000], "still_changing_in_the_last_cycle": "100 °C", "C left in broken ligands by its first dose": [13, 12, 16, 16, 12, 12]}, "optB88-vdW": {"outcomes": {"50 °C": "the cycles deposit an excess of the co-reactant's metal, with solid C favoured; the co-reactant by itself, from the clean face, goes on depositing its own metal", "75 to 650 °C": "no growth of Ru, with solid C favoured"}, "°C": [100, 150, 200, 250, 300, 350, 400], "Ru in a cycle": [0, 0, 0, 0, 0, 0, 0], "Ru from the precursor alone, with no sink for its carbon": [0, 0, 0, 0, 0, 0, 0], "Ru from the precursor alone, if its residues can form solids, and its carbon graphite, with no barrier": [0, 0.21, 8.0, 130, 960, 4900, 22000], "still_changing_in_the_last_cycle": "50 °C", "C left in broken ligands by its first dose": [12, 15, 17, 12, 12, 11, 11], "at_400_°C_where_the_cycles_give_no_growth": {"left_on_each_nm2": {"C2*": 5.9, "C*": 0.15, "CHC*": 0.084}}}, "RPBE": {"outcomes": {"50 to 650 °C": "no growth of Ru, with solid C favoured"}, "°C": [100, 150, 200, 250, 300, 350, 400], "Ru in a cycle": [0, 0, 0, 0, 0, 0, 0], "Ru from the precursor alone, with no sink for its carbon": [0, 0, 0, 0, 0, 0, 0], "Ru from the precursor alone, if its residues can form solids, and its carbon graphite, with no barrier": [0, 0, 0, 0, 0, 0, 0], "C left in broken ligands by its first dose": [0, 0, 0, 0, 0, 0, 0], "at_400_°C_where_the_cycles_give_no_growth": {"left_on_each_nm2": {"C2*": 2.8, "C*": 1.5}}}, "rev-vdW-DF2, if every adsorbate crowds every other": {"50 to 650 °C": "no growth of Ru, with solid C favoured"}}, "one_simulated_cycle": {"about": "Cycle 3 of rev-vdW-DF2's simulation at 400 °C, on each nm². Only the largest amounts are given.", "doses": [{"dose": "Ru(acac)2(CO)2", "gases_given_off_less_taken_up": {"Zn(g)": 0.54, "H2(g)": 0.087, "C2H2(g)": 0.0085}, "left_after_its_purge": {"C2*": 6.1, "CHC*": 0.097, "C*": 0.082, "CH*": 0.067}}, {"dose": "Zn(C2H5)2", "gases_given_off_less_taken_up": {"C2H4(g)": 1400000, "H2(g)": 750000, "Zn(C2H5)2(g)": -730000, "Zn(g)": 730000, "C2H2(g)": 31000, "C2H6(g)": 13000, "CH4(g)": 0.068}, "left_after_its_purge": {"C2*": 6.0, "Zn*": 0.56, "CHC*": 0.21, "CH*": 0.15, "C*": 0.08}}]}, "simulated_window_up_to_400_°C": {"rev-vdW-DF2": "none", "r²SCAN+rVV10": "none", "optB88-vdW": "none", "RPBE": "none", "agreement": "No functional has one.", "rev-vdW-DF2, if every adsorbate crowds every other": "none"}}